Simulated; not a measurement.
{"formula": "Zr2Ni2In", "space_group": "Cmmm", "property": "optical response and colour of a metal", "method": {"name": "r²SCAN", "program": "dft", "known_error": "In our tests on 21 metals, its reflectance near 633 nm missed the measured one by 4 percentage points in the median, but by 19 to 28 in copper, TiN and AuAl₂, and in an earlier test by 38 in VN."}, "notes": ["The spectrum is that of independent particles, without local fields or spin–orbit coupling. The free electrons' damping isn't calculated, but taken as 0.1 eV. The transitions between bands are smeared by 0.1 eV, and their lifetimes, which would smooth peaks and dips, are left out.", "A reflectance is a flat surface's at normal incidence, and the colour is that of its mirror reflection in daylight. They and ε are means over polarisations. The film is free-standing and has that mean ε, and the sunlight is AM1.5G. The sphere is far smaller than the wavelength, and a value for a range is a mean over photon energy.", "The lowest plasmon is taken as the first energy at which ε₁ rises through zero with an ε₂ under 2, or under 5 if that zero is sharp. The strongest peak of energy loss can lie far higher. Over 8 eV ε₁ often grazes zero, so the plasmon can be many eV wide, and another zero could have counted. Its energy hasn't been tested against measurement."], "caution": "The crystal's structure or ground state is in some doubt; see the notes after the results.", "structure": {"cell": {"a": 3.926, "b": 13.517, "c": 3.322}, "sites": [["Zr", "4i", 0, 0.1444, 0], ["Ni", "4j", 0, 0.305, 0.5], ["In", "2c", 0.5, 0, 0.5]], "relaxed_in": "r²SCAN", "starting_structure": "a calculated one from the Alexandria database"}, "values": {"unscreened_plasma_energy_of_free_electrons_eV": 4.35, "least_unscreened_plasma_energy_over_polarisations_eV": 2.98, "polarisation_of_plasmon_and_onset": "along c", "lowest_plasmon_eV": 14.32, "interband_onset_eV": null, "reflectance_percent": {"450 nm": 50, "550 nm": 51, "633 nm": 51, "650 nm": 50}, "permittivity_at_633_nm": {"ε1": 5.6, "ε2": 19}, "interband_ε2": {"0.5 eV": 55, "0.75 eV": 40, "1 eV": 32, "1.25 eV": 23, "1.5 eV": 17, "2 eV": 19, "3 eV": 17, "5 eV": 9.0}, "colour_CIELAB": {"L*": 77, "a*": -1, "b*": 0, "C*": 1}, "sunlight_absorbed_by_an_opaque_piece_percent": 43, "daylight_through_a_10_nm_film_percent": 22, "width_of_hyperbolic_range_eV": 0.0, "absorption_of_a_small_sphere_in_water_um2_per_um3": {"400 to 700 nm": 13, "700 to 1350 nm": 5.6}, "mean_interband_ε2_from_800_to_2500_nm": 32}, "ground_state": {"method": "r²SCAN", "program": "dft", "energy_above_hull_meV_per_atom": 33, "magnetic_order": "none"}, "notes_on_the_results": {"notes": ["The free electrons' plasma energy is 4.35 eV (4.1 along a, 3.0 along b and 5.5 along c). The plasmon is given for light polarised along c, where the crystal conducts best. That polarisation's ε₁ first rises through zero at 2.12 eV, but with an ε₂ of 13 that is too damped to count as a plasmon. The lowest zero that is sharp, or has little loss, is the plasmon at 14.32 eV.", "Up to 8 eV, the mean ε₂ of the transitions between bands has a local peak of 20 at 2.3 eV. For light polarised along c, the ε₂ of the transitions between bands is already over 1 at 0.3 eV, the lowest energy that is looked at, so no onset is given. A clear window, in which it stays under 1 just above the plasmon, is looked for only where the plasmon lies under 5 eV.", "At 633 nm, by axis, ε is 7.2 + 19i along a, 12 + 24i along b and −2.6 + 14i along c. Depending on the polarisation, it reflects 48% along a, 52% along b and 52% along c, a contrast of 4 points.", "The absorption of a small sphere of it in water has no strong, clear peak between 0.5 and 5 eV, but rises to 55 μm² per μm³ by 5 eV. The sphere's plasmon needs ε₁ near −3.5 and a small ε₂.", "From 0.58 eV to 2.12 eV, ε₁ is negative for one polarisation and positive for another, and that is the widest of several such stretches. But to count as hyperbolic it has to be larger in size than ε₂ in both, and no such range is 0.05 eV wide. Within that stretch it comes nearest at 1.45 eV, where ε is −4.7 + 20i along a, 9.9 + 15i along b and −14 + 20i along c.", "The remaining notes are on the crystal's structure and ground state.", "The crystal lies 33 meV per atom above another structure of this formula, one from the Materials Project in space group P4/mbm."]}, "run_times": {"this_property": ["r²SCAN single point with independent-particle optics (5 atoms, 672 k-points, 336-point k-mesh for the optics, 86 bands, k·p interpolation between the k-points): 44 s on 4 vCPUs (AMD EPYC)."]}}